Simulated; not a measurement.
{"formula": "NdScO3", "space_group": "Pnma", "property": "the elastic constants, and the bulk, shear and Young's moduli", "method": {"name": "small strains, starting from the crystal as relaxed in BLYP", "program": "our DFT code", "run_in": "BLYP", "as_run": ["Our DFT code strained the relaxed crystal, in BLYP."], "in_general": "The cell is strained slightly along each independent direction, its atoms are relaxed, and the elastic constants are read from the stresses, in the ground state's own method and magnetic order. The moduli are Hill's means for a dense polycrystal at 0 K. They say how a perfect crystal gives at first, and nothing of when it yields or breaks. Our DFT code, VASP or ABINIT gives the forces and stresses, and our own scripts fit the constants to them. Outside our DFT code they also relax the atoms, and they correct VASP's stress for its cutoff.", "caveats": ["Our PAW files hold the 4f electrons of Nd in the core, as those of a trivalent ion, so its 4f moments and levels are left out unless a method treats that shell by name."]}, "notes": ["Our DFT code strained the relaxed crystal, in BLYP."], "values": {"bulk_modulus_in_GPa": 150, "shear_modulus_in_GPa": 78, "Young's_modulus_in_GPa": 200}, "structure": {"cell": {"a": 5.892, "b": 8.165, "c": 5.657}, "sites": [["Nd", "4c", 0.0564, 0.25, 0.4841], ["Sc", "4a", 0, 0, 0], ["O", "4c", 0.4578, 0.25, 0.6105], ["O", "8d", 0.1999, 0.5586, 0.6991]], "relaxed_in": "BLYP", "starting_structure": "a measured one from the Crystallography Open Database"}, "notes_on_the_results": {"notes": ["Elastic constants in GPa (atoms relaxed under strains of about 1%, x along a and y in the plane of a and b): C₁₁ = 261, C₁₂ = 102, C₁₃ = 107, C₂₂ = 218, C₂₃ = 97.6, C₃₃ = 265, C₄₄ = 80.3, C₅₅ = 72.5, C₆₆ = 95.1.", "A polycrystal, by Hill's mean: bulk modulus 150 GPa, shear modulus 78.1 GPa, Young's modulus 200 GPa, Poisson's ratio 0.28."]}, "run_times": {"this_calculation": ["Our DFT code, BLYP relaxation in a fixed cell for the elastic constants, 7 runs (20 atoms, 72 k-points): from 11 s (4 steps) to 26 s (6 steps) on 16 vCPUs, summing to 1.8 min."]}}